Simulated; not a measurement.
{"stack": "h-BN on monolayer WSe₂", "model": "The clean cell has 216 atoms and is 13.2 × 11.4 Å in the plane. It repeats 6 Å of monolayer WSe₂ and 10 Å of h-BN, with no vacuum. The periodic stack alternates unstrained monolayer WSe₂ with three layers of h-BN, which are turned to fit its cell and compressed by about 0.4%. No bond crosses the van der Waals gaps. Its atoms and its period were relaxed in r²SCAN+rVV10, from one relative shift of the layers.", "method": "Plane-wave PAW DFT, with waves that fade out about a cutoff of 510 eV and end at 561, the one k-point (¼, ¼, ¼) and 0.01 eV of Gaussian smearing. The meta-GGA r²SCAN and the screened hybrid HSE06 each relaxed all the atoms, at a fixed lattice. In this stack r²SCAN has rVV10 and HSE06 has D3(BJ), and the others have no dispersion. A layer's band edges are calculated apart, in the same functional on a k-mesh, and lined up by the potential at its inner atoms. They are the bulk material's, and lack a thin layer's confinement, though a monolayer's are those of the lone sheet. A crystal's have r²SCAN's shift from spin–orbit coupling, which nothing else has, and a glass's lie in the tails of its bands. The edges of WSe₂ are its lone monolayer's, over the whole zone and with r²SCAN's shift from spin–orbit coupling. The edges of h-BN are its own crystal's, with the stack's lattice, over the whole zone and with r²SCAN's shift from spin–orbit coupling.", "known_errors": "Against 36 measured valence offsets at insulators, HSE06 was 0.73 eV off on average (36% of their size), mostly too low. That missed our marks, but beat predicting no change between like cases. Against 21 measured barriers for electrons, counted from either edge of the channel, HSE06 was 0.62 eV off on average (19% of their size). That missed our marks, but beat predicting no change between like cases. Laboratories differ by over 1 eV on several of these pairs, and many samples have an interlayer that these stacks lack. G₀W₀'s edges aren't shown to be better than the hybrids'. It has no vertex terms or vibrations, its gap of Si is 1.41 eV, or 26% over the 1.12 measured at room temperature, and a start from r²SCAN made seven crystals' gaps 6 to 15% narrower.", "band_offsets": [{"at": "interface 1, monolayer WSe₂ under h-BN", "from": "monolayer WSe₂", "into": "h-BN", "barrier for holes, eV": {"HSE06": 1.53, "HISS": 1.84, "TASK": 1.32, "r²SCAN": 1.12}, "barrier for electrons, eV": {"HSE06": 2.25, "HISS": 2.59, "TASK": 3.07, "r²SCAN": 2.21}}, {"at": "interface 2, monolayer WSe₂ over h-BN", "from": "monolayer WSe₂", "into": "h-BN", "barrier for holes, eV": {"HSE06": 1.5, "HISS": 1.81, "TASK": 1.31, "r²SCAN": 1.11}, "barrier for electrons, eV": {"HSE06": 2.28, "HISS": 2.62, "TASK": 3.08, "r²SCAN": 2.22}}], "layers": [{"material": "monolayer WSe₂", "heights_angstrom": [0.0, 6.5], "monolayer_gap_eV": {"HSE06": 1.75, "HISS": 1.82, "TASK": 1.49, "r²SCAN": 1.41}, "HSE06's slope of an electron's energy along z, eV/nm, by a fit that is drawn towards zero where the sites scatter": 0.0}, {"material": "h-BN", "heights_angstrom": [6.5, 16.8], "bulk_gap_eV": {"HSE06": 5.53, "HISS": 6.25, "TASK": 5.88, "r²SCAN": 4.73}, "the edges' shifts by G₀W₀ from HSE06, in the bulk crystal, eV": {"valence": -1.01, "conduction": 0.2}, "HSE06's slope of an electron's energy along z, eV/nm, by a fit that is drawn towards zero where the sites scatter": 0.02}], "this_cell's_own_gap_at_its_k_point_eV": {"HSE06": 2.47, "HISS": 2.56, "TASK": 2.16, "r²SCAN": 2.07}, "structure_in_HSE06": {"lattice_angstrom": [[13.198, 0.0, 0.0], [0.0, 11.43, 0.0], [0.0, 0.0, 16.769]], "symbols": ["W", "Se", "Se", "Se", "Se", "W", "Se", "Se", "W", "Se", "Se", "W", "Se", "Se", "Se", "Se", "W", "Se", "Se", "W", "Se", "Se", "W", "Se", "Se", "W", "Se", "Se", "W", "Se", "Se", "W", "Se", "Se", "W", "Se", "Se", "W", "Se", "Se", "W", "W", "Se", "Se", "W", "Se", "Se", "W", "B", "B", "N", "B", "N", "B", "B", "N", "N", "B", "N", "B", "B", "N", "N", "B", "N", "B", "B", "N", "N", "B", "N", "B", "B", "N", "N", "B", "B", "N", "N", "B", "N", "B", "N", "B", "B", "N", "N", "B", "N", "B", "B", "N", "N", "B", "N", "B", "B", "N", "N", "B", "N", "B", "B", "N", "N", "B", "N", "B", "B", "N", "N", "B", "N", "B", "B", "N", "N", "B", "N", "B", "B", "N", "N", "B", "N", "B", "B", "N", "N", "B", "B", "N", "B", "N", "B", "B", "N", "N", "B", "N", "B", "B", "N", "N", "B", "N", "B", "B", "N", "N", "B", "N", "B", "B", "N", "N", "B", "N", "B", "B", "N", "N", "N", "B", "N", "B", "N", "B", "B", "N", "N", "B", "N", "B", "B", "N", "N", "B", "N", "B", "B", "N", "N", "B", "N", "B", "B", "N", "N", "N", "B", "N", "B", "N", "B", "B", "N", "N", "B", "N", "B", "B", "N", "N", "B", "N", "B", "B", "N", "N", "B", "B", "N", "N", "B", "N"], "positions_angstrom": [[12.97, -0.22, 3.24], [1.42, 0.73, 4.89], [1.42, 0.73, 1.59], [12.97, 3.59, 4.89], [12.97, 3.59, 1.59], [3.07, -0.22, 3.24], [4.72, 0.73, 4.89], [4.72, 0.73, 1.59], [1.42, 2.63, 3.24], [3.07, 3.59, 4.89], [3.07, 3.59, 1.59], [12.97, 5.49, 3.24], [1.42, 6.45, 4.89], [1.42, 6.45, 1.59], [12.96, 9.3, 4.89], [12.96, 9.3, 1.59], [6.37, -0.22, 3.24], [8.02, 0.73, 4.89], [8.02, 0.73, 1.59], [4.72, 2.64, 3.24], [6.37, 3.59, 4.89], [6.37, 3.59, 1.59], [3.07, 5.49, 3.24], [4.72, 6.44, 4.89], [4.72, 6.44, 1.59], [1.42, 8.35, 3.24], [3.07, 9.3, 4.89], [3.07, 9.3, 1.59], [9.67, -0.22, 3.24], [11.32, 0.73, 4.89], [11.32, 0.73, 1.59], [8.02, 2.63, 3.24], [9.66, 3.59, 4.89], [9.66, 3.59, 1.59], [6.37, 5.49, 3.24], [8.02, 6.45, 4.89], [8.02, 6.45, 1.59], [4.72, 8.35, 3.24], [6.36, 9.3, 4.89], [6.36, 9.3, 1.59], [11.32, 2.64, 3.24], [9.67, 5.49, 3.24], [11.32, 6.44, 4.89], [11.32, 6.44, 1.59], [8.02, 8.35, 3.24], [9.67, 9.3, 4.89], [9.67, 9.3, 1.59], [11.32, 8.35, 3.24], [0.22, 1.14, 8.28], [0.22, 1.14, 14.97], [0.22, 1.15, 11.62], [2.58, 0.33, 8.29], [1.63, 1.42, 8.3], [1.63, 1.42, 11.62], [2.58, 0.33, 14.95], [1.63, 1.42, 14.95], [2.58, 0.33, 11.62], [2.11, 2.78, 8.29], [1.16, 3.86, 8.28], [1.16, 3.87, 11.62], [2.11, 2.78, 14.95], [1.16, 3.86, 14.97], [2.1, 2.78, 11.62], [1.63, 5.22, 8.28], [0.69, 6.31, 8.3], [0.69, 6.32, 11.62], [1.63, 5.22, 14.97], [0.69, 6.31, 14.95], [1.63, 5.23, 11.62], [1.16, 7.67, 8.29], [0.22, 8.76, 8.3], [0.22, 8.77, 11.62], [1.16, 7.67, 14.95], [0.22, 8.76, 14.95], [1.16, 7.68, 11.62], [0.69, 10.12, 8.28], [0.69, 10.12, 14.97], [0.69, 10.13, 11.62], [3.99, 0.6, 8.3], [3.99, 0.6, 11.62], [3.99, 0.6, 14.95], [4.46, 1.96, 8.29], [3.52, 3.05, 8.3], [3.52, 3.05, 11.62], [4.46, 1.96, 14.95], [3.52, 3.05, 14.95], [4.46, 1.96, 11.62], [3.99, 4.41, 8.28], [3.05, 5.5, 8.27], [3.05, 5.5, 11.62], [3.99, 4.41, 14.97], [3.05, 5.5, 14.98], [3.99, 4.41, 11.62], [3.52, 6.86, 8.28], [2.58, 7.95, 8.28], [2.58, 7.95, 11.62], [3.52, 6.86, 14.97], [2.58, 7.95, 14.97], [3.52, 6.86, 11.62], [3.05, 9.31, 8.28], [2.1, 10.4, 8.28], [2.1, 10.4, 11.62], [3.05, 9.31, 14.97], [2.11, 10.4, 14.97], [3.05, 9.31, 11.62], [6.82, 1.14, 8.28], [5.88, 2.23, 8.28], [5.87, 2.23, 11.62], [6.82, 1.14, 14.97], [5.88, 2.23, 14.97], [6.82, 1.15, 11.62], [6.35, 3.59, 8.28], [5.4, 4.68, 8.28], [5.4, 4.68, 11.62], [6.35, 3.59, 14.97], [5.4, 4.68, 14.97], [6.35, 3.59, 11.62], [5.88, 6.04, 8.29], [4.93, 7.13, 8.3], [4.93, 7.13, 11.62], [5.88, 6.04, 14.95], [4.93, 7.13, 14.95], [5.87, 6.04, 11.62], [5.41, 8.49, 8.29], [4.46, 9.58, 8.28], [4.46, 9.58, 11.62], [5.41, 8.49, 14.95], [4.46, 9.58, 14.97], [5.4, 8.49, 11.62], [4.93, 10.94, 8.28], [4.93, 10.94, 14.97], [4.93, 10.94, 11.62], [9.18, 0.33, 8.29], [8.23, 1.42, 8.3], [8.23, 1.42, 11.62], [9.18, 0.33, 14.95], [8.23, 1.42, 14.95], [9.17, 0.33, 11.62], [8.7, 2.78, 8.29], [7.76, 3.86, 8.28], [7.76, 3.87, 11.62], [8.71, 2.78, 14.95], [7.76, 3.86, 14.97], [8.7, 2.78, 11.62], [8.23, 5.22, 8.28], [7.29, 6.31, 8.3], [7.29, 6.32, 11.62], [8.23, 5.22, 14.97], [7.29, 6.31, 14.95], [8.23, 5.23, 11.62], [7.76, 7.67, 8.29], [6.82, 8.76, 8.3], [6.82, 8.77, 11.62], [7.76, 7.67, 14.95], [6.82, 8.76, 14.95], [7.76, 7.68, 11.62], [7.29, 10.12, 8.28], [6.35, 11.21, 8.27], [6.35, 11.21, 11.62], [7.29, 10.12, 14.97], [6.35, 11.21, 14.98], [7.29, 10.13, 11.62], [10.59, 0.6, 8.3], [10.59, 0.6, 11.62], [10.59, 0.6, 14.95], [11.06, 1.96, 8.29], [10.12, 3.05, 8.3], [10.12, 3.05, 11.62], [11.06, 1.96, 14.95], [10.12, 3.05, 14.95], [11.06, 1.96, 11.62], [10.59, 4.41, 8.28], [9.65, 5.5, 8.27], [9.65, 5.5, 11.62], [10.59, 4.41, 14.97], [9.65, 5.5, 14.98], [10.59, 4.41, 11.62], [10.12, 6.86, 8.28], [9.18, 7.95, 8.28], [9.17, 7.95, 11.62], [10.12, 6.86, 14.97], [9.18, 7.95, 14.97], [10.12, 6.86, 11.62], [9.65, 9.31, 8.28], [8.7, 10.4, 8.28], [8.7, 10.4, 11.62], [9.65, 9.31, 14.97], [8.7, 10.4, 14.97], [9.65, 9.31, 11.62], [12.47, 2.23, 8.28], [12.47, 2.23, 11.62], [12.48, 2.23, 14.97], [12.95, 3.59, 8.28], [12.0, 4.68, 8.28], [12.0, 4.68, 11.62], [12.95, 3.59, 14.97], [12.0, 4.68, 14.97], [12.94, 3.59, 11.62], [12.47, 6.04, 8.29], [11.53, 7.13, 8.3], [11.53, 7.13, 11.62], [12.47, 6.04, 14.95], [11.53, 7.13, 14.95], [12.47, 6.04, 11.62], [12.0, 8.49, 8.29], [11.06, 9.58, 8.28], [11.06, 9.58, 11.62], [12.0, 8.49, 14.95], [11.06, 9.58, 14.97], [12.0, 8.49, 11.62], [11.53, 10.94, 8.28], [11.53, 10.94, 14.97], [11.53, 10.94, 11.62], [12.95, 11.21, 8.27], [12.94, 11.21, 11.62], [12.95, 11.21, 14.98]]}, "run_times": ["r²SCAN relaxation (216 atoms): 44 s on 16 vCPUs (AMD EPYC).", "r²SCAN single point with a search for lower states in the DFT code (216 atoms): 251 s on 16 vCPUs (AMD EPYC).", "HSE06 relaxation (216 atoms): 590 s on 16 vCPUs (AMD EPYC).", "HSE06 single point with a search for lower states in the DFT code (216 atoms): 38 s on one H200.", "HISS single point with a search for lower states in the DFT code (216 atoms): 53 s on one H200.", "TASK single point with a search for lower states in the DFT code (216 atoms): 219 s on 16 vCPUs (AMD EPYC)."]}